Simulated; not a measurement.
{"formula": "Y2ScGa6", "space_group": "P6/mmm", "property": "electric field gradients and quadrupole couplings", "method": {"name": "r²SCAN", "program": "dft", "known_error": "In our tests on 74 crystals, 83 quadrupole couplings of various elements lay typically 10% from the measured ones, and within 25% four times in five, though small ones can be far off."}, "notes": ["The gradients are for atoms at rest. Vzz is the tensor's principal value of largest size. A coupling is the size of eQVzz/h, for the isotope's tabulated quadrupole moment Q (Stone, IAEA, INDC(NDS)-0833, 2021)."], "caution": "Some of these results are doubtful; see the notes after them.", "values": {"sites": {"Y": {"Vzz_1e21_V_per_m2": 0.98, "asymmetry": 0.0}, "Sc": {"Vzz_1e21_V_per_m2": 0.58, "asymmetry": 0.0, "isotope": "45Sc", "quadrupole_coupling_size_MHz": 3.06, "highest_NQR_line_MHz": 0.656}, "Ga": {"Vzz_1e21_V_per_m2": -1.7, "asymmetry": 0.37, "Vzz_axis": "at right angles to c", "isotope": "69Ga", "quadrupole_coupling_size_MHz": 7.04, "highest_NQR_line_MHz": 3.6}}}, "structure": {"cell": {"a": 7.192, "c": 4.038}, "sites": [["Y", "2c", "1/3", "2/3", 0], ["Sc", "1a", 0, 0, 0], ["Ga", "6k", 0.3311, 0, 0.5]], "relaxed_in": "r²SCAN", "starting_structure": "a calculated one from the Alexandria database"}, "ground_state": {"method": "r²SCAN", "program": "dft", "energy_above_hull_meV_per_atom": 28, "magnetic_order": "none"}, "notes_on_the_results": {"notes": ["By Löwdin's projections, Ga's p orbital along the axis of Vzz holds 0.80 electrons, and the two across it 0.84 each on average. These counts move charge from anions to cations, so they compare only between sites with like neighbours, and to about 0.03 electron. In our tests an imbalance of under 0.2 electron followed the gradient poorly.", "At Y and Sc, a coarser mesh of k-points may change the gradient by up to a quarter, or by 0.04 × 10²¹ V/m² where it is small."]}, "run_times": {"this_property": ["r²SCAN single point with electric field gradients (9 atoms, 2,880 k-points): 15 s on 16 vCPUs (AMD EPYC).", "r²SCAN single point with electric field gradients (9 atoms, 1,296 k-points): 22 s on 4 vCPUs (AMD EPYC).", "r²SCAN single point (9 atoms, 588 k-points): 15 s on 4 vCPUs (AMD EPYC).", "Together these used 6.5 vCPU-minutes."]}}